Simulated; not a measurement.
{"formula": "Cu3Mn(PO4)4", "space_group": "Pm", "property": "relaxed structure and formation energy", "method": {"name": "r²SCAN+U (U = 1.7 eV on Mn)", "program": "dft", "known_error": "On oxides and halides with a U in our tests, it missed measured formation enthalpies by 0.03 eV per atom and volumes by 1% on average."}, "notes": ["The hull is built from a list of measured and predicted phases of these elements, in the same method. Most of those were relaxed by a learned potential and then loosely by DFT, which in a few left the potential's cell as it was.", "The energies of the metals with a U, and of O₂, F₂ and Cl₂, each have a shift that is fitted to measured formation enthalpies.", "A label such as Cu1 counts that element's sites, in the structure's order.", "Our list of phases has no other structure of this formula, so none was compared.", "r²SCAN binds monovalent Cu in oxides too weakly against divalent Cu and the metal, by about 0.1 eV for each Cu atom in our test against measurement. So it makes Cu₂O unstable against CuO and Cu, though the real one is stable.", "r²SCAN+U can choose the wrong magnetic order, or give one to a crystal that really has none."], "caution": "Some of these results are doubtful; see the notes after them.", "structure": {"cell": {"a": 5.131, "b": 5.954, "c": 9.885, "beta": 92.04}, "sites": [["Cu", "1a", 0, 0, 0], ["Cu", "1a", 0.2349, 0, 0.4997], ["Cu", "1b", 0.5007, 0.5, 0.8754], ["Mn", "1b", 0.7924, 0.5, 0.3859], ["P", "1a", 0.4184, 0, 0.8026], ["P", "1a", 0.8098, 0, 0.2946], ["P", "1b", -0.0616, 0.5, 0.0759], ["P", "1b", 0.3229, 0.5, 0.5759], ["O", "1a", 0.1066, 0, 0.3264], ["O", "1a", 0.1259, 0, 0.8283], ["O", "1a", 0.4495, 0, 0.6482], ["O", "1a", 0.7798, 0, 0.1393], ["O", "1b", -0.0133, 0.5, 0.2295], ["O", "1b", 0.2788, 0.5, 0.7285], ["O", "1b", 0.613, 0.5, 0.551], ["O", "1b", 0.6417, 0.5, 0.0483], ["O", "2c", 0.0778, 0.3009, 0.0096], ["O", "2c", 0.1667, 0.3049, 0.5061], ["O", "2c", 0.5697, 0.1983, 0.8676], ["O", "2c", 0.6726, 0.2024, 0.3557]], "relaxed_in": "r²SCAN+U (U = 1.7 eV on Mn)", "before_relaxation": {"source": "a calculated one from the Materials Project", "space_group": "Pm", "cell": {"a": 4.883, "b": 5.941, "c": 9.749, "beta": 90.94}, "sites": [["Cu", "1a", 0, 0, 0], ["Cu", "1a", 0.3318, 0, 0.5043], ["Cu", "1b", 0.5033, 0.5, 0.9325], ["Mn", "1b", 0.8677, 0.5, 0.4299], ["P", "1a", 0.5066, 0, 0.815], ["P", "1a", 0.8454, 0, 0.3117], ["P", "1b", 0.0215, 0.5, 0.1167], ["P", "1b", 0.3464, 0.5, 0.6187], ["O", "1a", 0.1612, 0, 0.3317], ["O", "1a", 0.1944, 0, 0.8341], ["O", "1a", 0.5602, 0, 0.6587], ["O", "1a", 0.7819, 0, 0.1556], ["O", "1b", 0.0915, 0.5, 0.2722], ["O", "1b", 0.2813, 0.5, 0.7729], ["O", "1b", 0.655, 0.5, 0.5945], ["O", "1b", 0.7066, 0.5, 0.1001], ["O", "2c", 0.1675, 0.2976, 0.0446], ["O", "2c", 0.1881, 0.3006, 0.545], ["O", "2c", 0.6628, 0.2021, 0.8847], ["O", "2c", 0.7043, 0.2051, 0.3817]]}}, "values": {"formation_energy_eV_per_atom": -1.825, "energy_above_hull_meV_per_atom": 70, "band_gap_eV": 0.0, "states_at_fermi_level_per_eV_per_atom": 0.07, "unenhanced_sommerfeld_coefficient_mJ_per_K2_per_mol_of_atoms": 0.17, "density_g_per_cm3": 3.44, "volume_Å3_per_atom": 12.57, "magnetic_order": "ferromagnetic", "kind_of_order_is_decided_in_this_method": false, "net_moment_μB_per_formula_unit": 3.99, "dimensions_of_bonding": 3, "is_polar": true, "nearest_neighbours_Å": {"P–O": 1.52, "Cu–O": 1.8, "Mn–O": 1.87}, "neighbours": {"Cu1, Cu2 and Cu3": "4 O at 1.80 to 1.85 Å [CuO₄, with angles of 88 to 164°]", "Mn": "6 O (1 at 1.87, 3 at 1.90 and 2 at 2.51 Å)", "P1, P2, P3 and P4": "4 O at 1.52 to 1.56 Å", "O1, O2, O3, O4, O6, O8, O9 and O11": "1 P at 1.53 to 1.54 Å and 1 Cu at 1.80 to 1.84 Å (P–O–Cu 121 to 136°)", "O5, O7 and O12": "1 P at 1.52 to 1.53 Å and 1 Mn at 1.87 to 1.90 Å (P–O–Mn 130 to 138°)", "O10": "1 P at 1.56 Å, 1 Cu at 1.85 Å (P–O–Cu 131°) and 1 Mn at 2.51 Å"}, "shortest_distances_of_other_pairs_Å": {"Cu–Mn": 3.89}, "lowest_mixture_of_other_formulas": [{"formula": "Cu2P2O7", "space_group": "C2/c", "share_of_atoms": 0.688, "formation_energy_eV_per_atom": -1.905, "structure_is_from": "the Materials Project"}, {"formula": "MnPO4", "space_group": "P2_1/c", "share_of_atoms": 0.25, "formation_energy_eV_per_atom": -2.34, "structure_is_by_analogy": true}, {"formula": "O2", "share_of_atoms": 0.062}], "energy_above_that_mixture_meV_per_atom": 70}, "notes_on_the_results": {"notes": ["DFT reaches this structure both by itself and after a learned potential has taken the relaxation's first steps. No distortion of lower symmetry was looked for, except any that an order of spins or orbitals brings, so the crystal may be unstable against one.", "The states at the Fermi level are averaged over about 0.1 eV. Its bands overlap so little that this average may be what gives it most of them, so they and the Sommerfeld coefficient are only rough.", "Another state ties with parallel spins, which are shown by convention.", "The crystal's relaxation moved far from the starting structure.", "The formation energy is relative to fcc Cu, Mn's fitted energy, black P (measured enthalpies start from red P or else from white P, which lies higher) and O₂'s fitted energy.", "The magnetic order is undecided, since the lowest states are too close to rank with confidence.", "Occupations of the d shells' natural orbitals, out of 1 for each spin, with U = 1.7 eV on Mn: Mn, majority 0.99 × 3, 0.98, 0.43 and minority 0.24, 0.10, 0.09, 0.08, 0.06.", "The electrons with a U may settle in several states, and this is the lowest that a search found in this cell.", "Any gap is under 0.05 eV, as the valence and conduction bands touch or nearly do.", "The crystal comes out as a metal with its U, which suits insulators: a U favours moments, and an order of charges or orbitals that would open a gap can be missed."]}, "run_times": {"relaxation_and_ground_state": ["The learned potential PET-OMat, first guess at the structure, which DFT may not use (24 atoms): 15 s on 4 vCPUs (AMD EPYC).", "r²SCAN+U single point, 20 runs (spin-polarised): from 26 s (24 atoms, 96 k-points, light settings) to 3.3 min (48 atoms, 180 k-points) on 16 vCPUs, summing to 22 min.", "r²SCAN+U single point, 4 runs (24 atoms, spin-polarised): from 27 s (16 k-points, light settings) to 2.0 min (36 k-points) on 4 vCPUs (AMD EPYC), summing to 4.5 min.", "r²SCAN+U search for the lowest filling of the orbitals, 3 runs (24 atoms, spin-polarised, light settings): from 18 s (8 k-points) to 99 s (12 k-points) on 4 vCPUs (AMD EPYC), summing to 2.6 min.", "r²SCAN+U relaxation, 2 runs (24 atoms, spin-polarised): 9.7 min (140 k-points, 7 steps) and 13 min (48 k-points, 13 steps) on 16 vCPUs.", "r²SCAN+U relaxation, with its SCF unconverged (24 atoms, 48 k-points, spin-polarised, 5 steps): 2.3 min on 16 vCPUs (AMD EPYC).", "r²SCAN+U single point with band energies, 3 runs (24 atoms, 360 k-points, spin-polarised): from 2.4 min (bands at 20 k-points) to 4.4 min (bands at 240 k-points) on 16 vCPUs, summing to 11 min.", "Together these used 16 vCPU-hours."]}}